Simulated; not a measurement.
{"formula": "Ba2PaWO6", "space_group": "Fm-3m", "property": "magnetic ordering temperature, exchange couplings and magnons", "method": {"name": "r²SCAN linear response, with a classical Monte Carlo", "program": "The DFT code and UppASD 6.0.2", "known_error": "On insulators it came within a fifth of the measured ordering temperature for 10 of 16 in our first test, but within a quarter for only 3 of 11 in a second, where it gave 0.5 to 5 times the measured one."}, "notes": ["These values belong to the calculated collinear order, which may well not be the real one, and another order would have others.", "The spins are turned slightly, with all the electrons free to relax, and the energy is mapped on E = −Σ J e·e over pairs of unit vectors, so a positive J favours parallel spins.", "The response is on a k-mesh of 108 points, with 212 empty bands and a smearing of 0.05 eV.", "The response leaves out the U with which the crystal was relaxed.", "The model leaves out anisotropy, which can hold a collinear order against a small gain.", "The Curie–Weiss temperature is much rougher than an ordering temperature, and can have the wrong sign where couplings compete.", "A coupling's neighbours are the number of such pairs that an atom of its first site has, on average.", "With the same couplings, quantum spins S would have mean-field and Curie–Weiss temperatures (S + 1)/S times as large as these classical ones.", "The values leave out spin–orbit coupling.", "The remaining notes are on the crystal's structure and ground state.", "Few compounds of Pa have been made, so a missing competing phase is likelier than usual.", "The gap in r²SCAN+U may be too narrow, but a U on Mo or W can also open a gap in a crystal that is really a metal.", "The magnetic orders were compared without spin–orbit coupling, which is strong on W, and can change which is lowest.", "r²SCAN+U can choose the wrong magnetic order, or give one to a crystal that really has none."], "caution": "Some of these results are doubtful; see the notes after them.", "structure": {"cell": {"a": 8.565}, "sites": [["Ba", "8c", 0.25, 0.25, 0.25], ["Pa", "4a", 0, 0, 0], ["W", "4b", 0.5, 0.5, 0.5], ["O", "24e", 0.2532, 0, 0]], "relaxed_in": "r²SCAN+U (U = 3 eV on W)", "starting_structure": "a calculated one from the Alexandria database"}, "values": {"neel_temperature_K": null, "mean_field_temperature_K": null, "curie_weiss_temperature_K": -364, "model_keeps_the_order": false, "magnon_bandwidth_meV": null, "mean_spins_with_what_they_induce_μB": {"W": 2.87}, "chief_couplings": [{"pair": "W–W", "distance_Å": 6.06, "neighbours": 4, "spins": "parallel", "J_meV": -12.8}, {"pair": "W–W", "distance_Å": 6.06, "neighbours": 8, "spins": "opposed", "J_meV": -6.4}, {"pair": "W–W", "distance_Å": 8.56, "neighbours": 4, "spins": "parallel", "J_meV": 1.9}, {"pair": "W–W", "distance_Å": 8.56, "neighbours": 2, "spins": "parallel", "J_meV": 1.2}, {"pair": "W–W", "distance_Å": 10.49, "neighbours": 16, "spins": "opposed", "J_meV": -0.12}, {"pair": "W–W", "distance_Å": 10.49, "neighbours": 8, "spins": "parallel", "J_meV": -0.04}]}, "ground_state": {"method": "r²SCAN+U", "program": "dft", "energy_above_hull_meV_per_atom": 78, "magnetic_order": "antiferromagnetic"}, "notes_on_the_results": {"notes": ["In this calculation it is an insulator.", "All of one atom's couplings add up to: W +10.3 meV. In such a sum each counts as positive where it favours this order. The model fades them out between 7 and 14 Å, and each sum is of the faded ones, though the chief couplings are given whole. Pairs that the crystal's symmetry relates have different couplings in this order, which no Heisenberg model on a rigid lattice would give. The couplings are therefore averaged, and then add up to: W +43.8 meV. In the model, parallel spins lie 69 meV per spin above this order, with the structure held.", "In the model this order is stable against every small turn, so no spiral, canting or other order lies lower. That is for the averaged couplings. With those that were calculated, a small turn lowers this order's energy markedly, so a canted state or another order may lie lower.", "In a classical Monte Carlo (UppASD) it orders at 88 K, against 169 K in mean field. Couplings that oppose this order cancel 44% of those that favour it. The Monte Carlo's figure is sensitive to errors in that share.", "Magnons, by UppASD's linear spin-wave theory without anisotropy: their band is 52 meV wide, and long waves travel at 34 km/s in the fastest direction and 14 in the slowest.", "Since the couplings that were calculated leave this order far from stable, neither its ordering temperatures nor its magnons count as values.", "The remaining notes are on the crystal's structure and ground state.", "The lowest calculated mixture of competing phases rests on the fitted energy of W, with which that metal's compounds are usually off by 0.1 eV for each of its atoms, and seldom by over 0.3. Alloys and other metal-rich compounds of W are left out in r²SCAN+U, and one of them might lower the mixture."]}, "run_times": {"this_property": ["r²SCAN single point (20 atoms, 64 k-points, spin-polarised, light settings): 41 s on 4 vCPUs (Intel Xeon).", "r²SCAN single point with exchange couplings (20 atoms, 108 k-points, spin-polarised): 4.7 min on 16 vCPUs (Intel Xeon).", "UppASD, classical Heisenberg Monte Carlo temperature scan with the model's ground state and spin waves (2 spins and 78 couplings per cell, supercells of some thousands of spins): 19 s on 16 vCPUs (AMD EPYC).", "Together these used 83 vCPU-minutes."]}}